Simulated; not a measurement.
{"formula": "Ca2CoSbO6", "space_group": "P2_1/m", "property": "band gap", "method": {"name": "HSE06, without phonons or spin–orbit coupling, but for the values that name the coupling", "program": "dft", "known_error": "In our tests on 44 magnetic insulators of 3d metals, HSE06 missed the measured gap, mostly an edge of absorption, by 0.7 eV on average, and was usually too wide."}, "notes": ["Whether the gap is direct is judged in the zone of the magnetic cell, which is twice as large as the crystal's primitive cell and folds its bands.", "Excitations within a partly filled d shell can absorb light far below this gap.", "That is with the moments along c, and is only an estimate, since a magnet's band edges may be other states in the two methods.", "The remaining notes are on the crystal's structure and ground state.", "r²SCAN+U can choose the wrong magnetic order, or give one to a crystal that really has none."], "structure": {"cell": {"a": 5.445, "b": 7.593, "c": 5.613, "beta": 90.16}, "sites": [["Ca", "2e", 0.0172, 0.25, 0.4349], ["Ca", "2e", 0.4907, 0.25, 0.9552], ["Co", "2a", 0, 0, 0], ["Sb", "2d", 0.5, 0, 0.5], ["O", "2e", 0.6033, 0.25, 0.5335], ["O", "2e", 0.9258, 0.25, 0.0198], ["O", "4f", 0.2084, 0.046, 0.6957], ["O", "4f", 0.3072, 0.049, 0.2098]], "relaxed_in": "r²SCAN+U (U = 2.3 eV on Co)", "starting_structure": "a calculated one from the Alexandria database"}, "values": {"band_gap_eV": 3.09, "gap_type": "direct", "least_direct_gap_eV": 3.09, "band_gap_with_spin_orbit_eV": 3.08, "sizes_of_the_largest_moments_within_atomic_spheres_μB": {"Co": 3.06}}, "ground_state": {"method": "r²SCAN+U", "program": "dft", "energy_above_hull_meV_per_atom": 41, "band_gap_eV": 1.86, "band_gap_with_spin_orbit_eV": 1.86, "magnetic_order": "antiferromagnetic", "kind_of_order_is_decided_in_this_method": false}, "notes_on_the_results": {"notes": ["The gap with spin–orbit coupling is HSE06's, less the 0.01 eV that the coupling takes from the gap in r²SCAN+U on this structure."]}, "run_times": {"this_property": ["HSE06 single point with band energies (40 atoms, 3×3×3 k-mesh, bands at 9 k-points, spin-polarised): 73 s on 32 vCPUs (AMD EPYC)."]}}